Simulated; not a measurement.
{"formula": "Ba(O2)3", "space_group": "C2/c", "property": "Raman spectrum", "method": {"name": "harmonic modes at Γ, from force constants by displacements in r²SCAN", "program": "The DFT code, with our own scripts for the modes and their symmetries", "known_error": "In our tests on 11 magnets with a gap, ten of them with a U, half of 62 measured Raman lines were met within 1.2%, and nine in ten within 3.8%."}, "notes": ["Only a few kinds of bond are examined in naming a mode's motion, so it may also stretch others.", "Scattering by magnons is left out.", "Wavevectors q are in the reciprocal axes of the conventional cell. After ≡ comes the shortest equivalent one.", "The remaining notes are on the crystal's structure and ground state.", "A crystal with this formula and space group has been made, but this one began from another, predicted structure, and needn't have the same arrangement of atoms.", "Where the moments lie on non-metals, the gap in r²SCAN can be far narrower than a hybrid functional's.", "r²SCAN can choose the wrong magnetic order, or give one to a crystal that really has none."], "caution": "Some of these results are doubtful; see the notes after them.", "values": {"lines_allowed_by_symmetry": 21, "strongest_line_cm-1": null, "strongest_line_percent_of_area": null, "strongest_line_efficiency_1e-9_per_cm_per_sr": null, "total_efficiency_1e-9_per_cm_per_sr": null, "lines": [{"frequency_cm-1": 32, "symmetry": "Ag", "kinetic_energy_and_motion": "O 97%; turns O₂ groups"}, {"frequency_cm-1": 63, "symmetry": "Bg", "kinetic_energy_and_motion": "O 51%, Ba 49%"}, {"frequency_cm-1": 67, "symmetry": "Ag", "kinetic_energy_and_motion": "Ba 79%, O 21%"}, {"frequency_cm-1": 68, "symmetry": "Bg", "kinetic_energy_and_motion": "O 93%; shifts O₂ groups"}, {"frequency_cm-1": 84, "symmetry": "Bg", "kinetic_energy_and_motion": "O 75%, Ba 25%"}, {"frequency_cm-1": 103, "symmetry": "Ag", "kinetic_energy_and_motion": "O 99%; shifts O₂ groups"}, {"frequency_cm-1": 111, "symmetry": "Ag", "kinetic_energy_and_motion": "O 100%; turns O₂ groups"}, {"frequency_cm-1": 117, "symmetry": "Bg", "kinetic_energy_and_motion": "O 99%; turns O₂ groups"}, {"frequency_cm-1": 126, "symmetry": "Bg", "kinetic_energy_and_motion": "Ba 77%, O 23%"}, {"frequency_cm-1": 149, "symmetry": "Ag", "kinetic_energy_and_motion": "O 99%; shifts O₂ groups"}, {"frequency_cm-1": 159, "symmetry": "Bg", "kinetic_energy_and_motion": "O 93%; shifts O₂ groups"}, {"frequency_cm-1": 161, "symmetry": "Bg", "kinetic_energy_and_motion": "O 80%, Ba 20%; shifts O₂ groups"}, {"frequency_cm-1": 163, "symmetry": "Ag", "kinetic_energy_and_motion": "O 89%; shifts O₂ groups"}, {"frequency_cm-1": 179, "symmetry": "Bg", "kinetic_energy_and_motion": "O 86%; turns O₂ groups"}, {"frequency_cm-1": 186, "symmetry": "Ag", "kinetic_energy_and_motion": "O 96%; turns O₂ groups"}, {"frequency_cm-1": 337, "symmetry": "Bg", "kinetic_energy_and_motion": "O 98%; turns O₂ groups"}, {"frequency_cm-1": 352, "symmetry": "Ag", "kinetic_energy_and_motion": "O 100%; turns O₂ groups"}, {"frequency_cm-1": 1182, "symmetry": "Bg", "kinetic_energy_and_motion": "O 100%; stretches O–O"}, {"frequency_cm-1": 1182, "symmetry": "Ag", "kinetic_energy_and_motion": "O 100%; stretches O–O"}, {"frequency_cm-1": 1402, "symmetry": "Bg", "kinetic_energy_and_motion": "O 100%; stretches O–O"}, {"frequency_cm-1": 1413, "symmetry": "Ag", "kinetic_energy_and_motion": "O 100%; stretches O–O"}], "optical_modes_by_where_symmetry_allows_them": {"Raman": "10Ag + 11Bg", "infrared": "9Au + 9Bu"}}, "structure": {"cell": {"a": 6.618, "b": 11.213, "c": 6.761, "beta": 93.74}, "sites": [["Ba", "4e", 0, 0.1706, 0.25], ["O", "8f", 0.1763, 0.0403, 0.6212], ["O", "8f", 0.1713, 0.263, 0.9373], ["O", "8f", 0.2099, 0.3762, 0.4281]], "relaxed_in": "r²SCAN", "starting_structure": "a calculated one from the Alexandria database"}, "ground_state": {"method": "r²SCAN", "program": "dft", "energy_above_hull_meV_per_atom": 99, "magnetic_order": "antiferromagnetic", "kind_of_order_is_decided_in_this_method": false}, "notes_on_the_results": {"notes": ["The lines' areas aren't calculated. The DFT code gives a magnet's only in a GGA, and in PBEsol without a U this one has no gap, or almost none.", "Its harmonic spectrum, by frozen waves, has a mode of 19i cm⁻¹ at the zone-boundary point q = (1, 0, 0) ≡ (0, 1, 0), so the crystal may distort at 0 K, and all of this is for the undistorted structure.", "The remaining notes are on the crystal's structure and ground state.", "Started from a learned potential's guess instead, DFT relaxes the crystal into another form, with space group C2/c and 16.90 Å³ per atom, which is 3 meV per atom lower.", "Another structure of this formula, one from the Materials Project in space group Pbca, lies 27 meV per atom below the crystal."]}, "run_times": {"this_property": ["r²SCAN finite-difference Γ-point phonons with their ground state, 2 runs (14 atoms, spin-polarised): 16 min (180 k-points) and 64 min (672 k-points) on 16 vCPUs (Intel Xeon).", "PBEsol single point (14 atoms, 36 k-points, spin-polarised): 14 s on 4 vCPUs (AMD EPYC).", "Together these used 21 vCPU-hours."]}}